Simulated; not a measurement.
{"formula": "NaInSi2O6", "space_group": "C2/c", "property": "relaxed structure and formation energy", "method": {"name": "r²SCAN", "program": "dft", "known_error": "On oxides and halides in our tests, it missed measured formation enthalpies by 0.07 eV per atom and volumes by 1% on average. Its competing phases and elements may have used any of our builds. Put on one zero, their energies agreed within 0.13 meV per atom in nine of ten, but about one magnetic run in fifty ended in another state."}, "notes": ["A learned potential took the relaxation's first steps, and DFT finished it. No distortion of lower symmetry was looked for, except any that an order of spins or orbitals brings, so the crystal may be unstable against one.", "The hull is built from a list of measured and predicted phases of these elements, in the same method. Most of those were relaxed by a learned potential and then loosely by DFT, which in a few left the potential's cell as it was.", "A label such as O1 counts that element's sites, in the structure's order.", "The formation energy is relative to bcc Na, tetragonal In, diamond Si and O₂ molecules.", "Our list of phases has no other structure of this formula, so none was compared.", "The gap in r²SCAN is typically 20 to 30% too narrow, by our tests."], "structure": {"cell": {"a": 9.934, "b": 9.136, "c": 5.382, "beta": 107.46}, "sites": [["Na", "4e", 0, 0.198, 0.25], ["In", "4e", 0, 0.605, 0.25], ["Si", "8f", 0.208, 0.0864, 0.7497], ["O", "8f", 0.1198, 0.4196, 0.1538], ["O", "8f", 0.1425, 0.2455, 0.6792], ["O", "8f", 0.1509, 0.011, 0.9783]], "relaxed_in": "r²SCAN", "before_relaxation": {"source": "a calculated one from the Materials Project", "space_group": "C2/c", "cell": {"a": 10.075, "b": 9.272, "c": 5.447, "beta": 107.56}, "sites": [["Na", "4e", 0, 0.1978, 0.25], ["In", "4e", 0, 0.6064, 0.25], ["Si", "8f", 0.2087, 0.0859, 0.7516], ["O", "8f", 0.1195, 0.4199, 0.153], ["O", "8f", 0.1421, 0.2436, 0.6802], ["O", "8f", 0.1524, 0.0105, 0.9799]]}}, "values": {"formation_energy_eV_per_atom": -2.638, "energy_above_hull_meV_per_atom": 0, "cohesive_energy_eV_per_atom": 5.62, "band_gap_eV": 4.49, "gap_is_direct": false, "least_direct_gap_eV": 4.61, "density_g_per_cm3": 4.13, "volume_Å3_per_atom": 11.65, "magnetic_order": "none", "dimensions_of_bonding": 3, "is_polar": false, "nearest_neighbours_Å": {"Si–O": 1.59, "In–O": 2.08, "Na–O": 2.36}, "neighbours": {"Na": "8 O (6 at 2.36 to 2.51 and 2 at 2.94 Å) [2 more O at 3.49 Å]", "In": "6 O (2 at 2.08, 2 at 2.15 and 2 at 2.22 Å) [InO₆ octahedron, angles 80 to 98°]", "Si": "4 O at 1.59 to 1.66 Å [SiO₄ tetrahedron, angles 106 to 115°]", "O1": "1 Si at 1.63 Å, 2 In at 2.15 and 2.22 Å and 1 Na at 2.48 Å", "O2": "1 Si at 1.59 Å, 1 In at 2.08 Å (Si–O–In 144°) and 1 Na at 2.36 Å", "O3": "2 Si at 1.65 and 1.66 Å (141° apart) and 2 Na at 2.51 and 2.94 Å"}, "shortest_distances_of_other_pairs_Å": {"Na–Si": 3.03, "Si–Si": 3.12, "Na–In": 3.24, "In–In": 3.3, "In–Si": 3.32}, "lowest_mixture_of_other_formulas": [{"formula": "NaInSiO4", "space_group": "Pnma", "share_of_atoms": 0.7, "formation_energy_eV_per_atom": -2.442, "structure_is_from": "our own calculations"}, {"formula": "SiO2", "space_group": "P3_221", "share_of_atoms": 0.3, "formation_energy_eV_per_atom": -3.021, "structure_is_from": "the Materials Project"}], "energy_above_that_mixture_meV_per_atom": -23}, "measured": ["The measured bulk modulus is 109 GPa, by high-pressure x-ray diffraction, on a single crystal (Periotto et al., Geophysical Research Abstracts, 2010).", "Measured: density 4.13 g/cm³ (pyroxene, calculated from X-ray cell).", "Measured: volume 11.59 Å³/atom (diffraction)."], "notes_on_the_results": {"notes": ["Through its 8 O, Na shares edges with 2 Na, 3 In and 4 Si, and corners with 4 Si. Through its 6 O, In shares edges with 3 Na and 2 In, and corners with 6 Si. Through its 4 O, Si shares edges with 2 Na, and corners with 2 Na, 3 In and 2 Si (Si–O–Si 141°).", "The relaxed crystal is itself among the listed phases, one from the Materials Project, and the Materials Project or the COD lists a sample in its space group.", "No moments survive from a start with parallel spins.", "The band gap is indirect, from a point near k = (0, 0.52, 0) to Γ. The least direct gap lies at Γ. Here k is in the reciprocal axes of the conventional cell."]}, "run_times": {"relaxation_and_ground_state": ["r²SCAN single point (20 atoms, 40 k-points, spin-polarised): 13 s on 4 vCPUs (AMD EPYC).", "r²SCAN single point (20 atoms, 168 k-points): 10 s on 16 vCPUs (AMD EPYC).", "r²SCAN relaxation (20 atoms, 40 k-points, 4 steps): 9 s on 16 vCPUs (AMD EPYC).", "r²SCAN single point with band energies (20 atoms, 40 k-points, bands at 97 k-points): 11 s on 16 vCPUs (AMD EPYC).", "r²SCAN single point with band energies, 2 runs (20 atoms, 40 k-points): 10 s (bands at 9 k-points) and 11 s (bands at 14 k-points) on 4 vCPUs (AMD EPYC).", "Together these used 10 vCPU-minutes."]}}